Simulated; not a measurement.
{"formula": "Ni3Cr2Sb(PO4)6", "space_group": "R3", "property": "orbital make-up of the electronic states", "method": {"name": "r²SCAN+U (U = 2.4 eV on Ni and 1 eV on Cr), with Löwdin's projections of the states", "program": "our DFT code", "known_error": "In our tests on eleven compounds of Cr to Ni, VASP's U, which acts on other orbitals than our DFT code's, gave the d states 1 to 9 points more of the valence edge, in one made the lowest empty state another band's, and moved the d states' centre up by up to 0.4 eV and the anion's p down by up to 0.6 in the five where those were compared, while another choice of orbitals often changes a share by 10 to 60% of itself."}, "notes": ["Our DFT code projects the states on free atoms' orbitals, made orthogonal by Löwdin's method, and our own script averages over energy, so counts and shares are approximate.", "A shell's centre is the mean energy of the middle 80% of its filled states, over all its element's atoms, and its marks are the means around their 10% and 90% points. Its count includes its share of the bonds, so a formally empty shell has one too.", "What a shell has below the lowest energy that is counted, as in the 2s bands of N, O and F, is left out, so its count can be short.", "Energies are from the Fermi level, and states are counted down to −12 eV, or −17 for Sb 5s. A shell may have gaps between its marks, so its centre is a mean and needn't be a level. Weight in a distant band can pull a mark far out, and the centre too.", "The U lowers the filled states of the shell that it acts on and raises the empty ones, so these figures depend on its size.", "Densities of states are of both spins, and are converged to about 5%, except beside narrow peaks and in dips. Those at the Fermi level are averaged over about 0.1 eV, so beside a steep edge they take in its tail.", "The rest of the states lies in shells that aren't named, such as most elements' outer s, or in no orbital, as between the atoms. Most metals' empty p shells aren't projected on, so their neighbours' counts and shares take in part of that weight.", "These states are calculated without spin–orbit coupling, which would split Sb 5p.", "The remaining notes are on the crystal's structure and ground state.", "r²SCAN+U can choose the wrong magnetic order, or give one to a crystal that really has none."], "caution": "The crystal's structure or ground state is in some doubt; see the notes after the results.", "values": {"filled_shells": {"Ni 3d": {"electrons_per_atom": 8.1, "centre_eV": -2.43, "lower_mark_eV": -5.4, "upper_mark_eV": -0.6}, "Cr 3d": {"electrons_per_atom": 4.0, "centre_eV": -2.96, "lower_mark_eV": -6.3, "upper_mark_eV": -1.0}, "Sb 5s": {"electrons_per_atom": 0.7, "centre_eV": -10.75, "lower_mark_eV": -11.8, "upper_mark_eV": -4.7}, "Sb 5p": {"electrons_per_atom": 1.1, "centre_eV": -7.54, "lower_mark_eV": -9.8, "upper_mark_eV": -3.8}, "P 3p": {"electrons_per_atom": 1.1, "centre_eV": -5.65, "lower_mark_eV": -8.1, "upper_mark_eV": -2.3}, "O 2p": {"electrons_per_atom": 5.1, "centre_eV": -3.56, "lower_mark_eV": -7.5, "upper_mark_eV": -0.8}}, "states_at_the_fermi_level_per_eV_per_atom": 0.2, "mean_states_per_eV_per_atom_in_ranges_from_the_fermi_level": {"−1.5 to 0 eV": 0.7, "−0.3 to 0 eV": 0.29, "0 to 0.3 eV": 0.089, "0 to 1.5 eV": 0.018}, "shares_at_the_fermi_level_percent": {"O 2p": 74, "Ni 3d": 20, "Cr 3d": 3, "P 3p": 1, "the rest": 3}, "states_at_the_fermi_level_per_eV_per_atom_of_its_element": {"Ni 3d": 0.48, "Cr 3d": 0.094, "Sb 5s": 0.001, "Sb 5p": 0.0, "P 3p": 0.008, "O 2p": 0.22}}, "structure": {"cell": {"a": 8.558, "c": 20.01}, "sites": [["Ni", "3a", 0, 0, 0], ["Ni", "3a", 0, 0, 0.2135], ["Ni", "3a", 0, 0, 0.498], ["Cr", "3a", 0, 0, 0.3566], ["Cr", "3a", 0, 0, 0.8607], ["Sb", "3a", 0, 0, 0.7116], ["P", "9b", 0.0061, 0.7074, 0.1055], ["P", "9b", 0.034, 0.3643, 0.2704], ["O", "9b", 0.0135, 0.2067, 0.6688], ["O", "9b", 0.0088, 0.8366, 0.7824], ["O", "9b", 0.006, 0.1765, 0.2874], ["O", "9b", 0.0042, 0.7966, 0.1688], ["O", "9b", 0.1313, 0.6715, 0.7086], ["O", "9b", 0.1447, 0.4572, 0.2108], ["O", "9b", 0.1617, 0.6664, 0.0937], ["O", "9b", 0.1676, 0.4879, 0.5937]], "relaxed_in": "r²SCAN+U (U = 2.4 eV on Ni and 1 eV on Cr)", "starting_structure": "a calculated one from the Materials Project"}, "ground_state": {"method": "r²SCAN+U", "program": "our DFT code", "energy_above_hull_meV_per_atom": 120, "magnetic_order": "ferromagnetic", "kind_of_order_is_decided_in_this_method": false}, "notes_on_the_results": {"notes": ["Within 1.5 eV of the Fermi level the density of states, per eV and atom and averaged over about 0.1 eV, is highest (1.01) at −0.90 eV. Within 1.5 eV of the Fermi level it is lowest (0.000) at +1.05 eV.", "The remaining notes are on the crystal's structure and ground state.", "The magnetic order is undecided, since the lowest states are too close to rank with confidence.", "The electrons with a U may settle in several states, and this is the lowest that a search found in this cell.", "The ground state's Fermi level lies about 0.1 eV below a gap of about 1.9 eV, with 1 hole between them for every 36 atoms. A functional without exact exchange, or a high symmetry, can spread out a carrier that the real crystal traps.", "The crystal comes out as a metal with its U, which suits insulators: a U favours moments, and an order of charges or orbitals that would open a gap can be missed."]}, "run_times": {"this_property": ["Our DFT code, r²SCAN+U single point with density of states (36 atoms, 5×5×5 k-mesh, 10×10×10 k-mesh for the density of states, spin-polarised): 15 min on 16 vCPUs (AMD EPYC)."]}}